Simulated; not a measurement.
{"formula": "LuSF", "space_group": "R-3m", "property": "Raman spectrum", "method": {"name": "harmonic modes at Γ, from force constants, Born charges and Raman tensors by perturbation theory in r²SCAN, with Placzek's formula for a powder's areas at 532 nm and 300 K, off resonance", "program": "The DFT code, with our own scripts for the modes, their symmetries and their areas", "known_error": "In our tests on 40 insulators, half of 110 measured Raman lines were met within 1.4%, and nine in ten within 7%; the line of largest area was the one that is measured strongest in 8 of 10 crystals (whose spectra we took from memory), and no efficiency was set against a measured one."}, "notes": ["Strongest means of largest area. Widths aren't calculated, and a narrow line may stand taller.", "Only a few kinds of bond are examined in naming a mode's motion, so it may also stretch others.", "The remaining notes are on the crystal's structure and ground state.", "A real form can lie above another if it is made at high pressure or temperature. DFT can also misrank two forms, as r²SCAN puts rutile above anatase, and hcp Co above bcc.", "The gap in r²SCAN is typically 20 to 30% too narrow, by our tests."], "caution": "The crystal's structure or ground state is in some doubt; see the notes after the results.", "structure": {"cell": {"a": 3.913, "c": 24.841}, "sites": [["Lu", "3a", 0, 0, 0], ["Lu", "3b", 0, 0, 0.5], ["S", "6c", 0, 0, 0.1088], ["F", "6c", 0, 0, 0.3189]], "relaxed_in": "r²SCAN", "starting_structure": "a measured one from the Crystallography Open Database"}, "values": {"lines_allowed_by_symmetry": 4, "strongest_line_cm-1": 221, "strongest_line_percent_of_area": 81, "strongest_line_efficiency_1e-9_per_cm_per_sr": 280, "total_efficiency_1e-9_per_cm_per_sr": 340, "lines": [{"frequency_cm-1": 191, "symmetry": "A1g", "area_percent_of_strongest": 10, "kinetic_energy_and_motion": "F 100%"}, {"frequency_cm-1": 221, "symmetry": "Eg", "area_percent_of_strongest": 100, "kinetic_energy_and_motion": "S 100%"}, {"frequency_cm-1": 349, "symmetry": "A1g", "area_percent_of_strongest": 12, "kinetic_energy_and_motion": "S 100%"}, {"frequency_cm-1": 472, "symmetry": "Eg", "area_percent_of_strongest": 1, "kinetic_energy_and_motion": "F 100%; stretches Lu–F"}], "optical_modes_by_where_symmetry_allows_them": {"Raman": "2A1g + 2Eg", "infrared": "3A2u + 3Eu"}, "mean_electronic_permittivity": 4.6}, "ground_state": {"method": "r²SCAN", "program": "dft", "energy_above_hull_meV_per_atom": 22, "magnetic_order": "none"}, "notes_on_the_results": {"notes": ["A separate calculation of its harmonic spectrum, by frozen waves, found no imaginary mode at its own wavevectors.", "The remaining notes are on the crystal's structure and ground state.", "The crystal lies 22 meV per atom above another structure of this formula, one from our own calculations in space group Pnma."]}, "run_times": {"this_property": ["r²SCAN DFPT Γ-point phonons, permittivity and Born charges with their ground state (6 atoms, 100 k-points, further k-points of its own for the field's response): 58 s on 4 vCPUs (AMD EPYC).", "r²SCAN DFPT Raman tensors and χ⁽²⁾ with their ground state (6 atoms, 4×4×4 k-mesh, 8×8×8 k-mesh for the density and further k-points of its own for the field's response): 70 s on 16 vCPUs (Intel Xeon).", "Together these used 23 vCPU-minutes."]}}